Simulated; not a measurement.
{"material": "bilayer GaGeTe", "family": "van der Waals bilayers", "design": {"layer": "GaGeTe"}, "joint": "bilayer GaGeTe", "method": "Two layers in vacuum, at 0 K, with their atoms and lattice relaxed in r²SCAN+rVV10 (PAW, 500 eV, and 700 eV for the lattice). They are also pressed up to 1.2 Å closer and relaxed again, and the lower minimum is kept. Stiffnesses are those between the layers' centres of mass, with each plane of atoms free to move as a whole, and that for shear is the mean of two directions. The parted layers keep the joint's lattice. Where a crystal has two unlike gaps that alternate, only one is calculated. Band gaps are found on a k-mesh, where any spin–orbit shift is r²SCAN's, and any shift to HSE06 is interpolated from a mesh that may be coarser. Energies and forces have no spin–orbit coupling or dipole correction. No other stacking, magnetic order or charge-density wave is sought.", "check_against_measurements": {"summary": "Against the shear modes of few-layer graphene, hBN and 18 stacks of chalcogenides, measured by Raman scattering or pump and probe, the mean shear stiffness was 38% off in a change between two of them, and it met the check's bar only without Bi₂Te₃ (Zhao et al., 2014), which had been set aside beforehand. It was too low in every case, and by 26 to 62% in the tellurides, among them MnBi₂Te₄ (Bartram et al., 2022), the only magnet or ternary, and one crystal's softer direction was threefold off (Froehlicher et al., 2017). Against breathing modes the normal stiffness was too low in 17 of 20 crystals, and most of its error is from Bi₂Te₃ and MnBi₂Te₄, whose measurements others contradict. The gap was 0.15 Å wider on average than 26 bulk crystals' (Crystallography Open Database), or 0.08 Å without the four whose outermost atoms are pnictogens. The work of separation missed its bar, and at 0.19 J/m² off in a change did no better than predicting none.", "properties": {"shear stiffness": {"bar": "met", "least_change_taken_as_resolved": "40%"}, "normal stiffness": {"bar": "missed, with an error in a change of 76% on all 20 crystals, against a bar of 28%, and 104% for predicting no change", "least_change_taken_as_resolved": "80%"}, "gap between the layers": {"bar": "missed, with an error in a change of 0.33 Å, against a bar of 0.15, and 0.64 for predicting no change", "least_change_taken_as_resolved": "0.35 Å"}}, "failed": {"work of separation": "an error in a change of 0.19 J/m², against a bar of 0.10 and 0.19 for predicting no change"}}, "start": "The layers began as they lie in a library's structure of the crystal, which a learned potential had relaxed. Their gap began at 3.82 Å. Once relaxed, they were pressed 1.2 Å closer and relaxed again, which led to the same energy, within 0.002 J/m².", "spins": "The calculation has no spin polarisation.", "k_mesh": [15, 15], "values": {"normal_stiffness_GPa_per_nm": 36.4, "breathing_mode_per_cm": 18.0, "breathing_mode_share_of_rigid_motion": 0.99, "shear_stiffness_GPa_per_nm": 12.3, "shear_modes_per_cm": [10.4, 10.4], "gap_between_outermost_nuclei_angstrom": 3.527, "nearest_atoms": "Te–Te", "nearest_distance_angstrom": 4.23, "work_of_separation_J_per_m2": 0.254, "rigid_pull_angstrom_and_J_per_m2": [[-0.3625, 0.0377], [-0.1825, 0.008], [-0.0025, 0.0], [0.1775, 0.0054], [0.3575, 0.0185], [0.5375, 0.0358], [0.7175, 0.0547], [0.8975, 0.0736], [1.0775, 0.0918]], "one_layer_as_it_lies_in_the_joint": {"method": "HSE06 plus r²SCAN's spin–orbit shift", "band_gap_eV": 1.59}, "bilayer": {"method": "HSE06 plus r²SCAN's spin–orbit shift", "band_gap_eV": 1.25}}, "structure_before_relaxing": {"lattice_angstrom": [[4.1311, 0.0, 0.0], [-2.0655, 3.5776, 0.0], [0.0, 0.0, 34.56]], "symbols": ["Ga", "Ge", "Te", "Ge", "Ga", "Te", "Ga", "Ge", "Te", "Ge", "Ga", "Te"], "positions_angstrom": [[0.0, 0.0, 14.104], [0.0, 0.0, 11.63], [0.0, 2.385, 15.371], [2.066, 1.193, 10.84], [2.066, 1.193, 8.366], [0.0, 2.385, 7.099], [2.066, 1.193, 26.194], [2.066, 1.193, 23.72], [0.0, 0.0, 27.461], [0.0, 2.385, 22.93], [0.0, 2.385, 20.456], [0.0, 0.0, 19.189]], "layer": [0, 0, 0, 0, 0, 0, 1, 1, 1, 1, 1, 1]}, "structure": {"lattice_angstrom": [[4.0485, 0.0, 0.0], [-2.0243, 3.5061, 0.0], [0.0, 0.0, 34.56]], "symbols": ["Ga", "Ge", "Te", "Ge", "Ga", "Te", "Ga", "Ge", "Te", "Ge", "Ga", "Te"], "positions_angstrom": [[0.0, 0.0, 14.257], [0.0, 0.0, 11.831], [0.0, 2.337, 15.518], [2.024, 1.169, 11.032], [2.024, 1.169, 8.607], [0.0, 2.337, 7.347], [2.024, 1.169, 25.956], [2.024, 1.169, 23.53], [0.0, 0.0, 27.216], [0.0, 2.337, 22.731], [0.0, 2.337, 20.306], [0.0, 0.0, 19.045]], "layer": [0, 0, 0, 0, 0, 0, 1, 1, 1, 1, 1, 1]}, "run_times": ["r²SCAN+rVV10 relaxation of the lattice in the DFT code, 2 runs (12 atoms): 67 to 251 s each on 16 vCPUs (AMD EPYC, Intel Xeon).", "r²SCAN+rVV10 relaxation (12 atoms): 7 s on 16 vCPUs (AMD EPYC).", "r²SCAN+rVV10 relaxation, 2 runs (6 atoms): 29 s each on 4 vCPUs (AMD EPYC).", "r²SCAN+rVV10 single points, 7 runs (12 atoms): 28 to 747 s each on 16 vCPUs (AMD EPYC, Intel Xeon).", "r²SCAN+rVV10 band edges, 4 runs (6 to 12 atoms): 4 to 19 s each on 16 vCPUs (AMD EPYC, Intel Xeon).", "r²SCAN spin–orbit band edges, 2 runs (6 to 12 atoms): 55 to 125 s each on 16 vCPUs (AMD EPYC).", "HSE06 band edges, 2 runs (6 to 12 atoms): 32 to 72 s each on 16 vCPUs (AMD EPYC)."]}